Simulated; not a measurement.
{"formula": "Tl3Pu2O7", "space_group": "Cmmm", "property": "band gap", "method": {"name": "HSE06, without phonons or spin–orbit coupling", "program": "dft", "known_error": "In our tests HSE06 left no gap in two magnets that are measured to have one of about 1 eV or more."}, "notes": ["The calculation keeps the crystal's symmetry, so it could miss a gap that needs orbitals or charges to order, or atoms to pair.", "The remaining notes are on the crystal's structure and ground state.", "A partly filled 5f shell has several states in r²SCAN, and a calculation can end in one that is up to 0.1 eV per atom above the lowest, with another gap and another ranking of the magnetic orders.", "r²SCAN+rVV10 can give a metal moments that are too large, or that the real one lacks, and can choose the wrong order."], "caution": "The crystal's structure or ground state is in some doubt; see the notes after the results.", "values": {"band_gap_eV": 0.0}, "structure": {"cell": {"a": 4.342, "b": 21.432, "c": 4.316}, "sites": [["Tl", "2a", 0, 0, 0], ["Tl", "4i", 0, 0.1885, 0], ["Pu", "4j", 0, 0.4022, 0.5], ["O", "2c", 0.5, 0, 0.5], ["O", "4i", 0, 0.402, 0], ["O", "4j", 0, 0.0977, 0.5], ["O", "4j", 0, 0.3144, 0.5]], "relaxed_in": "r²SCAN+rVV10", "starting_structure": "a calculated one from the Alexandria database"}, "ground_state": {"method": "r²SCAN+rVV10", "program": "dft", "energy_above_hull_meV_per_atom": 156, "band_gap_eV": 0.0, "band_gap_with_spin_orbit_eV": 0.0, "magnetic_order": "antiferromagnetic"}, "notes_on_the_results": {"notes": ["The remaining notes are on the crystal's structure and ground state.", "The crystal's strongest bonds, judged by their lengths, formed layers before its relaxation, and now form a three-dimensional network.", "The ground state's moments on plutonium are the spins alone, without the orbital moments that spin–orbit coupling brings. The real moments on plutonium, and their order, may be quite different, or they may vanish.", "r²SCAN puts the filled 5f levels of plutonium too high and the empty ones too low, which can close a gap. Such salts are usually insulators, so the real crystal may well have a gap."]}, "run_times": {"this_property": ["HSE06 single point with band energies, 3 runs (12 atoms, 100 k-points, bands at 6 k-points, spin-polarised): 13 to 18 min each on 16 vCPUs (Intel Xeon), summing to 49 min.", "PBEsol+U single point, 3 runs (12 atoms, 20 k-points, spin-polarised): 37 to 97 s each on 4 vCPUs (Intel Xeon), summing to 2.9 min.", "PBEsol+U search for the lowest filling of the orbitals (12 atoms, 20 k-points, spin-polarised, light settings): 1.9 min on 4 vCPUs (Intel Xeon).", "HSE06 single point (12 atoms, 100 k-points, spin-polarised): 3.6 min on 16 vCPUs (Intel Xeon).", "Together these used 14 vCPU-hours."]}}